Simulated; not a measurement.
{"formula": "Y4Al2O9", "space_group": "P2_1/c", "property": "lattice thermal conductivity", "of": {"temperature_K": 300}, "method": {"name": "the phonons' Boltzmann equation with three-phonon, four-phonon and isotope scattering, and wave-like tunnelling between branches, on forces from r²SCAN", "program": "The DFT code, phono3py 4.13 and FourPhonon 1.3, with our own scripts for the force constants", "known_error": "In our test of r²SCAN near 300 K on 44 crystals that are bonded in three dimensions, it lay typically 13% above single crystals' measured values and 50% above polycrystals', and one in ten was off by a factor of 2."}, "notes": ["The crystal is taken as perfectly ordered, and any mixing of its elements on one kind of site, as in a solid solution, would usually lower the conductivity, and greatly if their masses differ widely.", "The conductivity is a mean over directions, for the perfect lattice as it is at 0 K, whether or not that survives to this temperature.", "The force constants were fitted to the forces in 70 randomly displaced supercells, with Born charges found by perturbation theory with r²SCAN.", "The strongest bonds set the cubic forces' share, which says little of a loosely held atom.", "The carriers' medians are weighted by the heat that each mode carries, and that of the free path needn't be the product of the other two. These medians follow whichever modes still carry the heat, so more scattering can raise them.", "Branches are counted from the lowest at each wavevector.", "The phonons' mesh has 75 wavevectors, and a listed mode's share of the heat is that of all its equivalent wavevectors together. The modes nearest Γ also stand for the longer waves that the mesh misses, so their shares, and those of the lowest frequencies, depend on the mesh.", "Tunnelling between branches is in the conductivity, and is left out of the shares of the heat and of the medians.", "The grains' walls are taken to scatter every phonon. The values by axis within one grain have the bulk crystal's tunnelling.", "An element's sites are numbered in the order in which the structure lists them.", "Wavevectors q are in the reciprocal axes of the conventional cell.", "The remaining notes are on the crystal's structure and ground state.", "The gap in r²SCAN is typically 20 to 30% too narrow, by our tests."], "structure": {"cell": {"a": 7.347, "b": 10.415, "c": 11.135, "beta": 108.35}, "sites": [["Y", "4e", 0.0852, 0.117, 0.4117], ["Y", "4e", 0.2321, 0.6118, 0.7131], ["Y", "4e", 0.2764, 0.0941, 0.8051], ["Y", "4e", 0.4092, 0.6326, 0.0587], ["Al", "4e", 0.0883, 0.6801, 0.3842], ["Al", "4e", 0.4551, 0.1748, 0.1243], ["O", "4e", 0.0258, 0.5244, 0.3293], ["O", "4e", 0.0332, 0.2286, 0.7477], ["O", "4e", 0.1134, 0.7366, 0.5366], ["O", "4e", 0.1891, 0.0033, 0.6064], ["O", "4e", 0.3185, 0.7228, 0.3824], ["O", "4e", 0.3218, 0.2366, 0.9779], ["O", "4e", 0.3334, 0.0002, 0.3911], ["O", "4e", 0.4329, 0.0104, 0.1414], ["O", "4e", 0.4759, 0.2418, 0.7659]], "relaxed_in": "r²SCAN", "starting_structure": "a calculated one from the Materials Project"}, "values": {"conductivity_W_per_m_K": 3.3, "conductivity_by_axis_W_per_m_K": {"a": 3.7, "b": 3.3, "c": 2.8}, "isotopically_pure_conductivity_W_per_m_K": 3.3, "conductivity_in_100_nm_grains_W_per_m_K": 2.3, "conductivity_by_axis_within_one_100_nm_grain_W_per_m_K": {"a": 2.7, "b": 2.2, "c": 1.9}, "frequency_below_which_heat_is_carried_in_100_nm_grains_cm-1": {"50%": 64, "90%": 203}, "percent_of_heat_by_the_lowest_three_branches_in_100_nm_grains": 71, "lattice_thermal_diffusivity_mm2_per_s": 1.4, "isochoric_heat_capacity_MJ_per_m3_K": 2.31, "heat_carriers": {"median_free_path_nm": 51, "median_speed_km_per_s": 3.6, "median_lifetime_ps": 12, "percent_of_heat_capacity_that_carries_half_the_heat": 0.28}, "frequency_below_which_heat_is_carried_cm-1": {"50%": 47, "90%": 136}, "percent_of_heat_by_frequency_cm-1": {"0 to 50": 56, "50 to 75": 18, "75 to 100": 13, "100 to 125": 2, "125 to 150": 2, "150 to 175": 2, "175 to 200": 1, "200 to 225": 1, "225 to 250": 1, "over 250": 5}, "percent_of_heat_by_branch": {"1": 33, "2": 32, "3": 17, "4": 3, "5": 1, "6": 1, "7 to 180": 13}, "modes_that_carry_the_most_heat": [{"branch": 1, "at": "q = (0, 0, 1/3)", "equivalent_wavevectors": 2, "frequency_cm-1": 41, "speed_km_per_s": 3.6, "lifetime_ps": 51, "percent_of_heat": 8.0}, {"branch": 3, "at": "q = (0, 1/5, 0)", "equivalent_wavevectors": 2, "frequency_cm-1": 45, "speed_km_per_s": 6.9, "lifetime_ps": 26, "percent_of_heat": 7.7}, {"branch": 2, "at": "q = (1/5, 1/5, 0)", "equivalent_wavevectors": 4, "frequency_cm-1": 47, "speed_km_per_s": 3.7, "lifetime_ps": 23, "percent_of_heat": 5.4}, {"branch": 2, "at": "q = (0, 1/5, 1/3)", "equivalent_wavevectors": 4, "frequency_cm-1": 48, "speed_km_per_s": 3.6, "lifetime_ps": 22, "percent_of_heat": 5.1}, {"branch": 2, "at": "q = (0, 1/5, 0)", "equivalent_wavevectors": 2, "frequency_cm-1": 27, "speed_km_per_s": 4.2, "lifetime_ps": 43, "percent_of_heat": 4.7}, {"branch": 1, "at": "q = (1/5, 0, 0)", "equivalent_wavevectors": 2, "frequency_cm-1": 36, "speed_km_per_s": 3.7, "lifetime_ps": 32, "percent_of_heat": 4.6}, {"branch": 1, "at": "q = (1/5, 1/5, 0)", "equivalent_wavevectors": 4, "frequency_cm-1": 44, "speed_km_per_s": 3.6, "lifetime_ps": 20, "percent_of_heat": 4.3}, {"branch": 3, "at": "q = (1/5, 0, 0)", "equivalent_wavevectors": 2, "frequency_cm-1": 68, "speed_km_per_s": 6.5, "lifetime_ps": 8.2, "percent_of_heat": 3.6}], "heat_capacity_weighted_anharmonic_linewidth_percent_of_frequency": 2.7, "cubic_forces_at_classical_thermal_displacements_percent_of_harmonic": 14, "four_phonon_percent_of_heat_carrying_phonons_scattering": 10, "tunnelling_percent_of_conductivity": 22}, "ground_state": {"method": "r²SCAN", "program": "dft", "energy_above_hull_meV_per_atom": 22, "magnetic_order": "none"}, "notes_on_the_results": {"notes": ["The conductivity would be 10% higher without four-phonon scattering, and unchanged in the relaxation-time approximation.", "Our own correction for the longest sound waves, which phono3py's mesh samples poorly, gives 19% of the conductivity.", "Tunnelling isn't calculated again for the mean values without four-phonon scattering, with one isotope of each element and in grains, but is held at 0.72 W/(m K).", "By the fitted force constants, the lowest optical mode at Γ is 88 cm⁻¹, with 70% of its kinetic energy on Y (29% on Y3 and 21% on Y1) and 27% on O (12% on O1); and the lowest mode of the waves that double the cell, at q = (0, 0, 1/2), is 58 cm⁻¹, moving the atoms mostly along a, with 70% of its kinetic energy on Y (19% on Y3 and 17% on Y1) and 22% on O.", "A separate calculation of its harmonic spectrum, by frozen waves, found no imaginary mode at its own wavevectors."]}, "run_times": {"this_property": ["Drawing of randomly displaced supercells: 10 s on 4 vCPUs (AMD EPYC).", "r²SCAN single point, 74 runs: from 20 s (180 atoms, 2 k-points) to 2.4 min (300 atoms, 4 k-points) on 16 vCPUs (AMD EPYC), summing to 60 min.", "r²SCAN DFPT permittivity and Born charges with their ground state (60 atoms, 12 k-points, further k-points of its own for the field's response): 59 s on 16 vCPUs (AMD EPYC).", "phono3py and FourPhonon, phonon Boltzmann transport with three-phonon scattering and randomly sampled four-phonon processes, after a fit of force constants to given forces (60 atoms, 75 three-phonon q-points): 51 min on 32 vCPUs (AMD EPYC).", "Together these used 44 vCPU-hours."]}}